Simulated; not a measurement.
{"series": "Ions by the loss of X from In(NEt2)X, in the gas", "what_changes": "the ligand X", "about": "These values are gathered from the members' own records, and the series may have further members that aren't given here. A pair of members is compared in the methods that have both. The methods disagree on it if two put it in opposite orders, each by more than any stated margin, and it's otherwise too close to tell if one is within that margin. Signs are counted likewise. A percentage is null where the mean size is within the margin. Agreement between methods doesn't show that they're right.", "quantities": [{"quantity": "the threshold at 0 K of dissociative attachment, with the electron on what is lost, in eV", "methods_and_checks": ["A threshold is the least energy that an electron has to bring for the parts at rest, with no barrier or resonance calculated, and a negative one means that the step gives out energy. Single points in PySCF, in a triple-zeta basis with diffuse functions (quadruple zeta for CCSD(T)), on ωB97X-D3(BJ) structures, with a shared spin–orbit shift and, unless the value is vertical, zero-point energy. A member may never have been made. Each ion has the lowest form that any start reached. Other isomers weren't searched for, and may lie lower. Thresholds of attachment aren't checked against measurements."], "members": [{"member": "e⁻ + InH(NEt2) → In(NEt2) + H⁻ (X = H)", "ωB97M-V": 0.3, "PBE0-D3(BJ)": 0.43, "r²SCAN-D4": 0.45, "B2GP-PLYP-D3(BJ)": 0.37, "CCSD(T)": 0.27}, {"member": "e⁻ + InMe(NEt2) → In(NEt2) + CH3⁻ (X = Me)", "ωB97M-V": 0.73, "PBE0-D3(BJ)": 0.84, "r²SCAN-D4": 0.83, "B2GP-PLYP-D3(BJ)": 0.69, "CCSD(T)": 0.66}, {"member": "e⁻ + InCl(NEt2) → In(NEt2) + Cl⁻ (X = Cl)", "ωB97M-V": -1.11, "PBE0-D3(BJ)": -0.99, "r²SCAN-D4": -0.93, "B2GP-PLYP-D3(BJ)": -1.15, "CCSD(T)": -1.21}], "agreement": {"margin": 0.05, "all methods": {"on_each_member's_sign": {"agree": 3, "disagree": 0}, "on_each_pair's_order": {"agree": 3, "disagree": 0}}, "PBE0-D3(BJ) against ωB97M-V": {"on_each_member's_sign": {"agree": 3, "disagree": 0}, "on_each_pair's_order": {"agree": 3, "disagree": 0}, "mean_difference": 0.12, "mean_absolute_difference_as_percent_of_the_mean_size": 16.8, "mean_absolute_difference_in_changes_between_members_as_percent_of_their_mean_size": 1.1}, "r²SCAN-D4 against ωB97M-V": {"on_each_member's_sign": {"agree": 3, "disagree": 0}, "on_each_pair's_order": {"agree": 3, "disagree": 0}, "mean_difference": 0.143, "mean_absolute_difference_as_percent_of_the_mean_size": 20.1, "mean_absolute_difference_in_changes_between_members_as_percent_of_their_mean_size": 4.3}, "B2GP-PLYP-D3(BJ) against ωB97M-V": {"on_each_member's_sign": {"agree": 3, "disagree": 0}, "on_each_pair's_order": {"agree": 3, "disagree": 0}, "mean_difference": -0.00333, "mean_absolute_difference_as_percent_of_the_mean_size": 7.0, "mean_absolute_difference_in_changes_between_members_as_percent_of_their_mean_size": 6.0}, "CCSD(T) against ωB97M-V": {"on_each_member's_sign": {"agree": 3, "disagree": 0}, "on_each_pair's_order": {"agree": 3, "disagree": 0}, "mean_difference": -0.0667, "mean_absolute_difference_as_percent_of_the_mean_size": 9.3, "mean_absolute_difference_in_changes_between_members_as_percent_of_their_mean_size": 3.8}}}, {"quantity": "the threshold at 0 K of dissociative ionisation, in eV", "methods_and_checks": ["A threshold is the least energy that an electron has to bring for the parts at rest, with no barrier or resonance calculated, and a negative one means that the step gives out energy. Single points in PySCF, in a triple-zeta basis with diffuse functions (quadruple zeta for CCSD(T)), on ωB97X-D3(BJ) structures, with a shared spin–orbit shift and, unless the value is vertical, zero-point energy. A member may never have been made. Each ion has the lowest form that any start reached. Other isomers weren't searched for, and may lie lower. The check that follows covers only the members that are marked as within it. On 16 measured thresholds of dissociative ionisation (of halomethanes, three hydrides and three carbonyls), ωB97M-V is off by a mean of 0.25 eV (2.1%), which passes the limit of 3% that was set beforehand, as do its trends."], "members": [{"member": "e⁻ + InH(NEt2) → In(NEt2)⁺ + H + 2 e⁻ (X = H)", "ωB97M-V": 7.81, "PBE0-D3(BJ)": 7.64, "r²SCAN-D4": 7.79, "B2GP-PLYP-D3(BJ)": 7.64, "CCSD(T)": 7.85}, {"member": "e⁻ + InMe(NEt2) → In(NEt2)⁺ + CH3 + 2 e⁻ (X = Me)", "ωB97M-V": 7.53, "PBE0-D3(BJ)": 7.39, "r²SCAN-D4": 7.36, "B2GP-PLYP-D3(BJ)": 7.4, "CCSD(T)": 7.58}, {"member": "e⁻ + InCl(NEt2) → In(NEt2)⁺ + Cl + 2 e⁻ (X = Cl)", "ωB97M-V": 9.22, "PBE0-D3(BJ)": 9.15, "r²SCAN-D4": 9.3, "B2GP-PLYP-D3(BJ)": 9.12, "CCSD(T)": 9.17}], "agreement": {"margin": 0.05, "all methods": {"on_each_member's_sign": {"agree": 3, "disagree": 0}, "on_each_pair's_order": {"agree": 3, "disagree": 0}}, "PBE0-D3(BJ) against ωB97M-V": {"on_each_member's_sign": {"agree": 3, "disagree": 0}, "on_each_pair's_order": {"agree": 3, "disagree": 0}, "mean_difference": -0.127, "mean_absolute_difference_as_percent_of_the_mean_size": 1.5, "mean_absolute_difference_in_changes_between_members_as_percent_of_their_mean_size": 5.9}, "r²SCAN-D4 against ωB97M-V": {"on_each_member's_sign": {"agree": 3, "disagree": 0}, "on_each_pair's_order": {"agree": 3, "disagree": 0}, "mean_difference": -0.0367, "mean_absolute_difference_as_percent_of_the_mean_size": 1.1, "mean_absolute_difference_in_changes_between_members_as_percent_of_their_mean_size": 14.8}, "B2GP-PLYP-D3(BJ) against ωB97M-V": {"on_each_member's_sign": {"agree": 3, "disagree": 0}, "on_each_pair's_order": {"agree": 3, "disagree": 0}, "mean_difference": -0.133, "mean_absolute_difference_as_percent_of_the_mean_size": 1.6, "mean_absolute_difference_in_changes_between_members_as_percent_of_their_mean_size": 4.1}, "CCSD(T) against ωB97M-V": {"on_each_member's_sign": {"agree": 3, "disagree": 0}, "on_each_pair's_order": {"agree": 3, "disagree": 0}, "mean_difference": 0.0133, "mean_absolute_difference_as_percent_of_the_mean_size": 0.6, "mean_absolute_difference_in_changes_between_members_as_percent_of_their_mean_size": 5.9}}}, {"quantity": "the threshold at 0 K of dissociative attachment, with the electron on what remains, in eV", "methods_and_checks": ["A threshold is the least energy that an electron has to bring for the parts at rest, with no barrier or resonance calculated, and a negative one means that the step gives out energy. Single points in PySCF, in a triple-zeta basis with diffuse functions (quadruple zeta for CCSD(T)), on ωB97X-D3(BJ) structures, with a shared spin–orbit shift and, unless the value is vertical, zero-point energy. A member may never have been made. Each ion has the lowest form that any start reached. Other isomers weren't searched for, and may lie lower. Thresholds of attachment aren't checked against measurements."], "members": [{"member": "e⁻ + InH(NEt2) → In(NEt2)⁻ + H (X = H)", "ωB97M-V": 1.01, "PBE0-D3(BJ)": 0.85, "r²SCAN-D4": 0.91, "B2GP-PLYP-D3(BJ)": 0.84, "CCSD(T)": 0.89}, {"member": "e⁻ + InMe(NEt2) → In(NEt2)⁻ + CH3 (X = Me)", "ωB97M-V": 0.73, "PBE0-D3(BJ)": 0.6, "r²SCAN-D4": 0.48, "B2GP-PLYP-D3(BJ)": 0.6, "CCSD(T)": 0.62}, {"member": "e⁻ + InCl(NEt2) → In(NEt2)⁻ + Cl (X = Cl)", "ωB97M-V": 2.41, "PBE0-D3(BJ)": 2.36, "r²SCAN-D4": 2.42, "B2GP-PLYP-D3(BJ)": 2.32, "CCSD(T)": 2.21}], "agreement": {"margin": 0.05, "all methods": {"on_each_member's_sign": {"agree": 3, "disagree": 0}, "on_each_pair's_order": {"agree": 3, "disagree": 0}}, "PBE0-D3(BJ) against ωB97M-V": {"on_each_member's_sign": {"agree": 3, "disagree": 0}, "on_each_pair's_order": {"agree": 3, "disagree": 0}, "mean_difference": -0.113, "mean_absolute_difference_as_percent_of_the_mean_size": 8.2, "mean_absolute_difference_in_changes_between_members_as_percent_of_their_mean_size": 6.5}, "r²SCAN-D4 against ωB97M-V": {"on_each_member's_sign": {"agree": 3, "disagree": 0}, "on_each_pair's_order": {"agree": 3, "disagree": 0}, "mean_difference": -0.113, "mean_absolute_difference_as_percent_of_the_mean_size": 8.7, "mean_absolute_difference_in_changes_between_members_as_percent_of_their_mean_size": 15.5}, "B2GP-PLYP-D3(BJ) against ωB97M-V": {"on_each_member's_sign": {"agree": 3, "disagree": 0}, "on_each_pair's_order": {"agree": 3, "disagree": 0}, "mean_difference": -0.13, "mean_absolute_difference_as_percent_of_the_mean_size": 9.4, "mean_absolute_difference_in_changes_between_members_as_percent_of_their_mean_size": 4.8}, "CCSD(T) against ωB97M-V": {"on_each_member's_sign": {"agree": 3, "disagree": 0}, "on_each_pair's_order": {"agree": 3, "disagree": 0}, "mean_difference": -0.143, "mean_absolute_difference_as_percent_of_the_mean_size": 10.4, "mean_absolute_difference_in_changes_between_members_as_percent_of_their_mean_size": 5.4}}}]}